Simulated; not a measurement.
{"material": "amorphous Ga₂Si₂O₇ on Ge", "family": "amorphous insulators on silicon, germanium and other cubic channels", "design": {"channel": "Ge", "host": "Ga", "guest": "Si", "share": 0.5, "nitrogen": 0}, "what": "one periodic stack of amorphous Ga₂Si₂O₇ and Ge(001), with two interfaces", "formula": "Ga26Ge88O107Si26", "method": "A stack is periodic, with two abrupt interfaces on Ge(001), and has no native oxide, interlayer, hydrogen or fixed charge. The insulator has just enough extra anions to take the electrons of the faces' cut bonds. The insulator was melted and quenched between the faces by the learned potential PET-MAD, with every mass set to 25 u, under restraints that keep the channel whole, its back bonds free of anions, the anions apart and the film unpolarised. Then r²SCAN relaxed it for up to about eight steps at one k-point, with the channel's inner planes held, and lined up the two sides by the potentials at their atoms. The insulator's edges are medians over 6 cells of the glass alone, which PET-MAD quenched and r²SCAN relaxed. They are from PBE0 with 1/ε∞ of exact exchange, in one snapshot of PET-MAD's zero-point and 300 K vibrations. The channel's edges are HSE06's at r²SCAN's lattice, with the valence edge raised as spin–orbit coupling raises r²SCAN's. The code is our DFT code, but for the channel's lattice and spin–orbit shift and the glass's ε∞, which are VASP's.", "check_against_measurements": {"summary": "This method failed its check, against internal photoemission from one group on 12 channels and photoemission from seven groups on silicon. Between channels, a change in the insulator's conduction edge over the channel's valence edge was 0.68 eV off (root mean square), where 0.5 was allowed and predicting no change gives 0.70. A change of insulator was 0.69 eV off for electrons, against 0.64, and 0.87 for holes, against 0.92. Without silica, both were about twice as far off as predicting no change. Against internal photoemission, the conduction edges of insulators other than silica lay 0.5 eV too low on silicon, on average, and 0.5 eV too high on germanium. Barriers for holes were 0.7 eV too high on average, and Al₂O₃'s and HfO₂'s on silicon 0.9 to 2.3 eV too high. Nine of the alloy channels weren't compared, SiGe among them. The channel's gap, which the barrier for electrons subtracts, is unchecked, as are the density, the permittivity and the bonds.", "properties": {}}, "caveats": ["The potential feels no long-range field, and it sets where the ions near the interface end up, and so the interface's dipole. Melting eight pairs again in r²SCAN moved their mean barriers by up to 0.7 eV, and the standard errors leave that out.", "A stack has a gap if r²SCAN gives it over 0.3 eV at its one k-point. The others are averaged in, and the mean is unsound if they are the majority.", "By our own rule, a cell is partly crystallised if its cations' strongest Bragg peak is over half a perfect crystal's. Glassy ones have 0.15 to 0.4 of it, and some lie between.", "The hybrid's gaps of these glasses can miss those of real films by about 2 eV either way. Silica's is 9.9 eV against a measured 8.9 (Afanas'ev and Stesmans, 2000)."], "this_stack": {"electron_barrier_ev": 2.233, "hole_barrier_ev": 3.986, "r2scan_gap_at_one_k_point_ev": 0.677}, "mean_of_all_stacks": {"electron_barrier_ev": 2.037, "hole_barrier_ev": 4.182, "percent_with_a_gap": 100.0}, "partly_crystallised": false, "strongest_bragg_peak_of_the_cations": 0.227, "mean_atom_of_the_channel_faces": {"bonds_to_insulator_anions": 2.125, "bonds_to_insulator_cations": 0.125, "bonds_along_the_face": 0.0, "share_with_under_four_bonds": 0.0}, "largest_force_left_ev_angstrom": 0.161, "quench_ps": 14.7, "structure_from_learned_potential": {"lattice_angstrom": [[11.361, 0.0, 0.0], [0.0, 11.361, 0.0], [0.0, 0.0, 32.639]], "sites_fractional": [["Ge", 0.0028, 0.0024, 0.4326], ["Ge", 0.2786, 0.296, 0.443], ["Ge", 0.0143, 0.5143, 0.4276], ["Ge", 0.2504, 0.7242, 0.4338], ["Ge", 0.5366, 0.0499, 0.4349], ["Ge", 0.7642, 0.2399, 0.4217], ["Ge", 0.5313, 0.4715, 0.4549], ["Ge", 0.7718, 0.8389, 0.4531], ["Ge", 0.14, 0.3793, 0.3895], ["Ge", 0.3761, 0.144, 0.3971], ["Ge", 0.1387, 0.8763, 0.394], ["Ge", 0.4018, 0.6101, 0.3964], ["Ge", 0.638, 0.3909, 0.3914], ["Ge", 0.8881, 0.1121, 0.383], ["Ge", 0.6355, 0.8877, 0.3944], ["Ge", 0.8627, 0.6516, 0.3979], ["Ge", 0.0091, 0.2552, 0.3473], ["Ge", 0.2581, 0.0071, 0.3512], ["Ge", 0.0039, 0.7524, 0.3506], ["Ge", 0.2627, 0.5091, 0.3479], ["Ge", 0.5034, 0.2597, 0.3503], ["Ge", 0.7497, 0.9983, 0.345], ["Ge", 0.5038, 0.753, 0.3515], ["Ge", 0.7626, 0.5156, 0.3489], ["Ge", 0.125, 0.125, 0.3046], ["Ge", 0.375, 0.375, 0.3046], ["Ge", 0.125, 0.625, 0.3046], ["Ge", 0.375, 0.875, 0.3046], ["Ge", 0.625, 0.125, 0.3046], ["Ge", 0.875, 0.375, 0.3046], ["Ge", 0.625, 0.625, 0.3046], ["Ge", 0.875, 0.875, 0.3046], ["Ge", 0.0, 0.0, 0.2611], ["Ge", 0.25, 0.25, 0.2611], ["Ge", 0.0, 0.5, 0.2611], ["Ge", 0.25, 0.75, 0.2611], ["Ge", 0.5, 0.0, 0.2611], ["Ge", 0.75, 0.25, 0.2611], ["Ge", 0.5, 0.5, 0.2611], ["Ge", 0.75, 0.75, 0.2611], ["Ge", 0.125, 0.375, 0.2175], ["Ge", 0.375, 0.125, 0.2175], ["Ge", 0.125, 0.875, 0.2175], ["Ge", 0.375, 0.625, 0.2175], ["Ge", 0.625, 0.375, 0.2175], ["Ge", 0.875, 0.125, 0.2175], ["Ge", 0.625, 0.875, 0.2175], ["Ge", 0.875, 0.625, 0.2175], ["Ge", 0.0, 0.25, 0.174], ["Ge", 0.25, 0.0, 0.174], ["Ge", 0.0, 0.75, 0.174], ["Ge", 0.25, 0.5, 0.174], ["Ge", 0.5, 0.25, 0.174], ["Ge", 0.75, 0.0, 0.174], ["Ge", 0.5, 0.75, 0.174], ["Ge", 0.75, 0.5, 0.174], ["Ge", 0.125, 0.125, 0.1305], ["Ge", 0.375, 0.375, 0.1305], ["Ge", 0.125, 0.625, 0.1305], ["Ge", 0.375, 0.875, 0.1305], ["Ge", 0.625, 0.125, 0.1305], ["Ge", 0.875, 0.375, 0.1305], ["Ge", 0.625, 0.625, 0.1305], ["Ge", 0.875, 0.875, 0.1305], ["Ge", 0.0038, 0.9952, 0.0858], ["Ge", 0.2481, 0.2503, 0.088], ["Ge", 0.005, 0.4976, 0.0833], ["Ge", 0.246, 0.7473, 0.0826], ["Ge", 0.5046, 0.9958, 0.0883], ["Ge", 0.7507, 0.2461, 0.0888], ["Ge", 0.4943, 0.509, 0.0865], ["Ge", 0.7517, 0.7452, 0.0865], ["Ge", 0.1317, 0.3635, 0.039], ["Ge", 0.3756, 0.1222, 0.0498], ["Ge", 0.1211, 0.8759, 0.0371], ["Ge", 0.3689, 0.6186, 0.0362], ["Ge", 0.6269, 0.3791, 0.0506], ["Ge", 0.8675, 0.1136, 0.0452], ["Ge", 0.6178, 0.8624, 0.0443], ["Ge", 0.8697, 0.6203, 0.041], ["Ge", 0.9774, 0.2465, 0.0026], ["Ge", 0.2761, 0.9958, 0.0015], ["Ge", 0.9662, 0.7659, 0.9967], ["Ge", 0.2901, 0.447, 0.9934], ["Ge", 0.4996, 0.256, 0.0118], ["Ge", 0.7513, 0.976, 0.0007], ["Ge", 0.4754, 0.7717, 0.9969], ["Ge", 0.7627, 0.4643, 0.0019], ["O", 0.9209, 0.8837, 0.456], ["O", 0.3827, 0.5676, 0.8944], ["Si", 0.0173, 0.0977, 0.8237], ["Si", 0.2583, 0.4991, 0.8972], ["O", 0.7024, 0.0048, 0.9453], ["O", 0.3677, 0.7343, 0.7649], ["O", 0.9423, 0.5628, 0.8035], ["O", 0.8973, 0.376, 0.6701], ["Ga", 0.0252, 0.2641, 0.488], ["O", 0.8485, 0.9271, 0.6313], ["O", 0.1998, 0.2901, 0.4915], ["O", 0.0422, 0.1521, 0.6928], ["O", 0.0515, 0.5361, 0.7265], ["O", 0.1889, 0.4441, 0.6703], ["Si", 0.5033, 0.7646, 0.7526], ["O", 0.5289, 0.4883, 0.5919], ["Ga", 0.335, 0.0803, 0.9106], ["Si", 0.779, 0.6312, 0.5955], ["O", 0.3294, 0.1744, 0.8645], ["Ga", 0.7932, 0.4018, 0.9123], ["O", 0.9301, 0.9205, 0.8977], ["O", 0.7382, 0.0077, 0.8529], ["Si", 0.4458, 0.5985, 0.6051], ["Si", 0.945, 0.141, 0.5716], ["Si", 0.6502, 0.3292, 0.8032], ["O", 0.6683, 0.1996, 0.7789], ["O", 0.0508, 0.3786, 0.8292], ["O", 0.0549, 0.1271, 0.4587], ["Si", 0.6353, 0.6863, 0.5147], ["O", 0.8383, 0.2796, 0.4698], ["O", 0.9077, 0.6704, 0.5802], ["O", 0.6448, 0.1686, 0.4537], ["O", 0.7659, 0.5126, 0.7054], ["O", 0.7292, 0.7384, 0.9037], ["Si", 0.7203, 0.6364, 0.8694], ["Si", 0.0105, 0.2276, 0.9115], ["O", 0.7324, 0.2162, 0.9108], ["Ga", 0.8137, 0.1752, 0.7537], ["O", 0.7785, 0.5041, 0.6177], ["O", 0.3595, 0.859, 0.6444], ["Ga", 0.6428, 0.1924, 0.671], ["O", 0.8043, 0.5228, 0.876], ["Ga", 0.138, 0.717, 0.9209], ["O", 0.1419, 0.5814, 0.8861], ["O", 0.1427, 0.841, 0.8862], ["O", 0.7169, 0.9497, 0.4875], ["O", 0.5978, 0.029, 0.5527], ["O", 0.6941, 0.6295, 0.5551], ["O", 0.5886, 0.5868, 0.8633], ["Si", 0.454, 0.6123, 0.8539], ["O", 0.7036, 0.4662, 0.9527], ["Ga", 0.9188, 0.2113, 0.6662], ["O", 0.6558, 0.3511, 0.6617], ["O", 0.4005, 0.9094, 0.9891], ["O", 0.0187, 0.4443, 0.4799], ["Si", 0.8877, 0.6966, 0.8078], ["O", 0.9652, 0.9553, 0.7275], ["O", 0.3018, 0.7536, 0.4832], ["O", 0.5135, 0.1584, 0.6996], ["O", 0.6087, 0.401, 0.4991], ["Si", 0.4882, 0.813, 0.659], ["O", 0.3944, 0.3951, 0.4568], ["O", 0.1933, 0.6804, 0.687], ["O", 0.1476, 0.1544, 0.8105], ["Si", 0.3102, 0.6103, 0.7794], ["Si", 0.0769, 0.0222, 0.7071], ["O", 0.1898, 0.6323, 0.8034], ["O", 0.3824, 0.9395, 0.8902], ["O", 0.2652, 0.414, 0.8581], ["Ga", 0.1238, 0.5576, 0.5031], ["Ga", 0.0045, 0.9261, 0.6193], ["O", 0.5521, 0.3141, 0.8388], ["O", 0.4149, 0.2856, 0.542], ["O", 0.7611, 0.9812, 0.7622], ["Ga", 0.3918, 0.7923, 0.9148], ["O", 0.2835, 0.527, 0.7396], ["Si", 0.7437, 0.8496, 0.6512], ["Si", 0.5941, 0.946, 0.5131], ["O", 0.0088, 0.6944, 0.9526], ["O", 0.497, 0.8259, 0.7085], ["O", 0.9958, 0.237, 0.5402], ["Si", 0.8454, 0.8854, 0.7389], ["Ga", 0.5377, 0.3732, 0.555], ["Ga", 0.3685, 0.6488, 0.5177], ["O", 0.1463, 0.2325, 0.9019], ["O", 0.8149, 0.0949, 0.5548], ["O", 0.4061, 0.3459, 0.9814], ["O", 0.9409, 0.3483, 0.9088], ["O", 0.6058, 0.888, 0.6445], ["O", 0.5244, 0.605, 0.4938], ["Ga", 0.6449, 0.509, 0.7462], ["O", 0.4207, 0.6859, 0.5671], ["Ga", 0.7913, 0.876, 0.9166], ["Si", 0.1796, 0.549, 0.7049], ["O", 0.963, 0.1475, 0.8695], ["Ga", 0.2135, 0.8057, 0.6551], ["O", 0.2757, 0.733, 0.9472], ["O", 0.5169, 0.0446, 0.8248], ["Ga", 0.1951, 0.275, 0.8508], ["Si", 0.2549, 0.0802, 0.7798], ["Si", 0.2015, 0.4711, 0.6213], ["Si", 0.0491, 0.6692, 0.5843], ["Ga", 0.0952, 0.5356, 0.831], ["O", 0.1121, 0.9396, 0.6666], ["Ga", 0.794, 0.1544, 0.8597], ["O", 0.0383, 0.9605, 0.8271], ["O", 0.0971, 0.6742, 0.5382], ["O", 0.2041, 0.3624, 0.59], ["O", 0.6082, 0.1787, 0.9816], ["O", 0.884, 0.7727, 0.7664], ["Si", 0.0205, 0.8682, 0.8645], ["Si", 0.7653, 0.4364, 0.6607], ["Ga", 0.4174, 0.9089, 0.8321], ["O", 0.913, 0.1332, 0.7949], ["Si", 0.6352, 0.1365, 0.9353], ["O", 0.6613, 0.2554, 0.5547], ["Si", 0.6869, 0.1201, 0.5751], ["O", 0.093, 0.7865, 0.6108], ["O", 0.7373, 0.7057, 0.4804], ["O", 0.7557, 0.6957, 0.8253], ["O", 0.6646, 0.1238, 0.6222], ["O", 0.0307, 0.0292, 0.5791], ["Ga", 0.6548, 0.9781, 0.8045], ["O", 0.9878, 0.1652, 0.9558], ["O", 0.5211, 0.7524, 0.9468], ["O", 0.0894, 0.5547, 0.6092], ["O", 0.4259, 0.7544, 0.8574], ["O", 0.5133, 0.1334, 0.9097], ["O", 0.1839, 0.0372, 0.7394], ["O", 0.7213, 0.4546, 0.793], ["O", 0.9736, 0.7484, 0.8429], ["O", 0.2329, 0.4586, 0.9437], ["O", 0.5014, 0.676, 0.6426], ["O", 0.4902, 0.9937, 0.4825], ["O", 0.8787, 0.3627, 0.9922], ["O", 0.2937, 0.966, 0.8039], ["Ga", 0.478, 0.2362, 0.7442], ["O", 0.5716, 0.8101, 0.5249], ["O", 0.8455, 0.8631, 0.9768], ["O", 0.4103, 0.5571, 0.811], ["Ga", 0.4859, 0.179, 0.8531], ["O", 0.319, 0.5501, 0.6192], ["O", 0.2541, 0.0811, 0.9575], ["Ga", 0.7021, 0.2669, 0.5004], ["O", 0.7435, 0.72, 0.631], ["O", 0.5501, 0.3746, 0.7601], ["Ga", 0.9261, 0.4477, 0.7208], ["O", 0.7792, 0.3011, 0.8366], ["O", 0.2728, 0.5124, 0.5188], ["O", 0.7904, 0.1614, 0.698], ["O", 0.775, 0.8366, 0.6996], ["Ga", 0.8914, 0.4011, 0.811], ["O", 0.8923, 0.3327, 0.7574], ["O", 0.129, 0.6183, 0.4486], ["O", 0.3496, 0.1848, 0.7723], ["O", 0.5848, 0.6507, 0.7496], ["O", 0.9135, 0.2093, 0.6128], ["Ga", 0.2747, 0.3532, 0.5402], ["O", 0.5459, 0.8542, 0.7901]]}, "structure_after_r2scan": {"lattice_angstrom": [[11.361, 0.0, 0.0], [0.0, 11.361, 0.0], [0.0, 0.0, 32.639]], "sites_fractional": [["Ge", 0.9922, 0.9964, 0.4321], ["Ge", 0.2635, 0.2913, 0.4414], ["Ge", 0.0046, 0.5133, 0.4259], ["Ge", 0.2413, 0.7211, 0.433], ["Ge", 0.5265, 0.0462, 0.4336], ["Ge", 0.7582, 0.2329, 0.4203], ["Ge", 0.5153, 0.4679, 0.4512], ["Ge", 0.7591, 0.8351, 0.452], ["Ge", 0.1298, 0.378, 0.3891], ["Ge", 0.368, 0.1413, 0.3967], ["Ge", 0.1329, 0.8743, 0.3943], ["Ge", 0.3935, 0.6093, 0.3968], ["Ge", 0.6357, 0.3864, 0.3912], ["Ge", 0.8831, 0.107, 0.3822], ["Ge", 0.6286, 0.8884, 0.3941], ["Ge", 0.8549, 0.6492, 0.3967], ["Ge", 0.0044, 0.2512, 0.3464], ["Ge", 0.2537, 0.0034, 0.3504], ["Ge", 0.0004, 0.7488, 0.3501], ["Ge", 0.259, 0.505, 0.3477], ["Ge", 0.4998, 0.2568, 0.3501], ["Ge", 0.7447, 0.9945, 0.344], ["Ge", 0.5009, 0.7496, 0.3511], ["Ge", 0.7599, 0.5119, 0.3478], ["Ge", 0.125, 0.125, 0.3046], ["Ge", 0.375, 0.375, 0.3046], ["Ge", 0.125, 0.625, 0.3046], ["Ge", 0.375, 0.875, 0.3046], ["Ge", 0.625, 0.125, 0.3046], ["Ge", 0.875, 0.375, 0.3046], ["Ge", 0.625, 0.625, 0.3046], ["Ge", 0.875, 0.875, 0.3046], ["Ge", 0.0, 0.0, 0.2611], ["Ge", 0.25, 0.25, 0.2611], ["Ge", 0.0, 0.5, 0.2611], ["Ge", 0.25, 0.75, 0.2611], ["Ge", 0.5, 0.0, 0.2611], ["Ge", 0.75, 0.25, 0.2611], ["Ge", 0.5, 0.5, 0.2611], ["Ge", 0.75, 0.75, 0.2611], ["Ge", 0.125, 0.375, 0.2175], ["Ge", 0.375, 0.125, 0.2175], ["Ge", 0.125, 0.875, 0.2175], ["Ge", 0.375, 0.625, 0.2175], ["Ge", 0.625, 0.375, 0.2175], ["Ge", 0.875, 0.125, 0.2175], ["Ge", 0.625, 0.875, 0.2175], ["Ge", 0.875, 0.625, 0.2175], ["Ge", 0.0, 0.25, 0.174], ["Ge", 0.25, 0.0, 0.174], ["Ge", 0.0, 0.75, 0.174], ["Ge", 0.25, 0.5, 0.174], ["Ge", 0.5, 0.25, 0.174], ["Ge", 0.75, 0.0, 0.174], ["Ge", 0.5, 0.75, 0.174], ["Ge", 0.75, 0.5, 0.174], ["Ge", 0.125, 0.125, 0.1305], ["Ge", 0.375, 0.375, 0.1305], ["Ge", 0.125, 0.625, 0.1305], ["Ge", 0.375, 0.875, 0.1305], ["Ge", 0.625, 0.125, 0.1305], ["Ge", 0.875, 0.375, 0.1305], ["Ge", 0.625, 0.625, 0.1305], ["Ge", 0.875, 0.875, 0.1305], ["Ge", 0.0014, 0.9961, 0.0861], ["Ge", 0.2477, 0.2511, 0.0883], ["Ge", 0.0035, 0.4982, 0.0835], ["Ge", 0.2447, 0.747, 0.0826], ["Ge", 0.5024, 0.9971, 0.0885], ["Ge", 0.7494, 0.2469, 0.089], ["Ge", 0.4941, 0.5089, 0.0869], ["Ge", 0.7499, 0.7467, 0.0865], ["Ge", 0.1294, 0.3629, 0.0389], ["Ge", 0.3738, 0.1228, 0.0493], ["Ge", 0.1174, 0.8757, 0.0371], ["Ge", 0.3676, 0.618, 0.036], ["Ge", 0.6248, 0.3783, 0.0502], ["Ge", 0.8644, 0.1144, 0.0449], ["Ge", 0.6144, 0.8639, 0.0439], ["Ge", 0.8656, 0.6195, 0.0407], ["Ge", 0.9737, 0.2473, 0.0028], ["Ge", 0.2716, 0.9954, 0.0021], ["Ge", 0.9625, 0.7643, 0.997], ["Ge", 0.2859, 0.4471, 0.9935], ["Ge", 0.4959, 0.2574, 0.0114], ["Ge", 0.7484, 0.9758, 0.001], ["Ge", 0.4719, 0.7724, 0.9968], ["Ge", 0.7601, 0.4621, 0.0011], ["O", 0.91, 0.8756, 0.4542], ["O", 0.3712, 0.5661, 0.8932], ["Si", 0.0042, 0.0973, 0.8236], ["Si", 0.2472, 0.4976, 0.8971], ["O", 0.6962, 0.0035, 0.9459], ["O", 0.3515, 0.7322, 0.7634], ["O", 0.9283, 0.5618, 0.8027], ["O", 0.8848, 0.3761, 0.6697], ["Ga", 0.011, 0.2601, 0.4876], ["O", 0.8355, 0.9234, 0.6303], ["O", 0.1857, 0.2832, 0.4903], ["O", 0.0327, 0.1493, 0.6888], ["O", 0.032, 0.5409, 0.725], ["O", 0.1632, 0.4423, 0.6689], ["Si", 0.4877, 0.7615, 0.7515], ["O", 0.5206, 0.4873, 0.5874], ["Ga", 0.3257, 0.0798, 0.911], ["Si", 0.7686, 0.6275, 0.5949], ["O", 0.319, 0.1733, 0.8648], ["Ga", 0.779, 0.3964, 0.9097], ["O", 0.9171, 0.9197, 0.8963], ["O", 0.7231, 0.0076, 0.8512], ["Si", 0.4336, 0.5899, 0.6043], ["Si", 0.9275, 0.1445, 0.5719], ["Si", 0.6372, 0.3296, 0.8028], ["O", 0.6547, 0.1995, 0.7786], ["O", 0.0378, 0.3774, 0.8286], ["O", 0.0384, 0.119, 0.4606], ["Si", 0.6226, 0.6818, 0.5136], ["O", 0.8276, 0.2737, 0.4689], ["O", 0.8982, 0.6645, 0.5802], ["O", 0.6358, 0.1627, 0.4515], ["O", 0.7493, 0.5095, 0.7045], ["O", 0.7167, 0.7381, 0.9029], ["Si", 0.7069, 0.6366, 0.8685], ["Si", 0.9979, 0.2273, 0.9112], ["O", 0.7228, 0.2131, 0.909], ["Ga", 0.799, 0.1691, 0.7528], ["O", 0.7651, 0.4998, 0.6166], ["O", 0.3471, 0.8518, 0.6427], ["Ga", 0.6313, 0.187, 0.6697], ["O", 0.7895, 0.5229, 0.8757], ["Ga", 0.128, 0.7173, 0.9198], ["O", 0.1301, 0.5794, 0.886], ["O", 0.1309, 0.8411, 0.8849], ["O", 0.7056, 0.9426, 0.4876], ["O", 0.5848, 0.0225, 0.5517], ["O", 0.6853, 0.6306, 0.5543], ["O", 0.5753, 0.5873, 0.8614], ["Si", 0.44, 0.6121, 0.8524], ["O", 0.6956, 0.4548, 0.9526], ["Ga", 0.907, 0.2123, 0.665], ["O", 0.6433, 0.346, 0.6609], ["O", 0.394, 0.9077, 0.9884], ["O", 0.0079, 0.4415, 0.478], ["Si", 0.8755, 0.6961, 0.807], ["O", 0.9499, 0.9611, 0.7271], ["O", 0.2915, 0.7475, 0.4827], ["O", 0.5081, 0.1497, 0.701], ["O", 0.5935, 0.3951, 0.4958], ["Si", 0.4758, 0.806, 0.6574], ["O", 0.3833, 0.3838, 0.4545], ["O", 0.1775, 0.6777, 0.6843], ["O", 0.1348, 0.1531, 0.8103], ["Si", 0.2936, 0.6086, 0.7781], ["Si", 0.0645, 0.0216, 0.7059], ["O", 0.1746, 0.6306, 0.8029], ["O", 0.3704, 0.939, 0.8898], ["O", 0.2521, 0.412, 0.858], ["Ga", 0.1121, 0.5552, 0.5014], ["Ga", 0.9914, 0.9267, 0.6189], ["O", 0.5397, 0.3124, 0.8385], ["O", 0.3997, 0.2815, 0.5415], ["O", 0.747, 0.9827, 0.7613], ["Ga", 0.3829, 0.7925, 0.9148], ["O", 0.2643, 0.5264, 0.7381], ["Si", 0.7316, 0.8451, 0.6505], ["Si", 0.5813, 0.9398, 0.5122], ["O", 0.998, 0.6974, 0.9512], ["O", 0.4836, 0.8199, 0.7068], ["O", 0.9768, 0.2401, 0.54], ["Si", 0.8325, 0.8866, 0.7382], ["Ga", 0.5243, 0.3692, 0.5514], ["Ga", 0.3575, 0.6425, 0.5172], ["O", 0.134, 0.2311, 0.9019], ["O", 0.802, 0.0882, 0.5548], ["O", 0.4014, 0.3464, 0.981], ["O", 0.9289, 0.3479, 0.9077], ["O", 0.5936, 0.8809, 0.6431], ["O", 0.512, 0.5999, 0.494], ["Ga", 0.6284, 0.5054, 0.7452], ["O", 0.394, 0.6794, 0.5684], ["Ga", 0.7839, 0.871, 0.9182], ["Si", 0.1604, 0.5482, 0.7034], ["O", 0.9516, 0.1459, 0.8695], ["Ga", 0.1998, 0.8029, 0.6527], ["O", 0.2655, 0.7317, 0.946], ["O", 0.5024, 0.0432, 0.8238], ["Ga", 0.1842, 0.2724, 0.851], ["Si", 0.2415, 0.0787, 0.7793], ["Si", 0.1902, 0.4651, 0.6204], ["Si", 0.0395, 0.6701, 0.5816], ["Ga", 0.0814, 0.5343, 0.8313], ["O", 0.0983, 0.9339, 0.6668], ["Ga", 0.7833, 0.1523, 0.857], ["O", 0.0242, 0.9596, 0.8258], ["O", 0.0812, 0.6753, 0.5348], ["O", 0.1859, 0.3568, 0.5888], ["O", 0.6028, 0.1798, 0.9806], ["O", 0.8725, 0.7756, 0.7662], ["Si", 0.0082, 0.867, 0.8634], ["Si", 0.7514, 0.4331, 0.6598], ["Ga", 0.4024, 0.9082, 0.8318], ["O", 0.895, 0.1348, 0.7968], ["Si", 0.6281, 0.134, 0.9348], ["O", 0.6473, 0.2487, 0.5518], ["Si", 0.6724, 0.1158, 0.5736], ["O", 0.0814, 0.7892, 0.6078], ["O", 0.722, 0.7009, 0.4785], ["O", 0.7434, 0.6962, 0.8245], ["O", 0.6449, 0.1194, 0.6206], ["O", 0.0189, 0.0391, 0.5822], ["Ga", 0.6392, 0.9745, 0.8038], ["O", 0.9752, 0.1662, 0.9556], ["O", 0.5128, 0.7519, 0.9461], ["O", 0.0902, 0.5593, 0.6058], ["O", 0.4128, 0.754, 0.8565], ["O", 0.505, 0.1293, 0.9098], ["O", 0.1689, 0.0377, 0.7389], ["O", 0.7084, 0.4534, 0.7915], ["O", 0.9619, 0.7464, 0.8422], ["O", 0.2257, 0.4574, 0.9439], ["O", 0.4909, 0.6691, 0.6412], ["O", 0.4796, 0.9885, 0.481], ["O", 0.8852, 0.3717, 0.9936], ["O", 0.2788, 0.9638, 0.8033], ["Ga", 0.4725, 0.2272, 0.7455], ["O", 0.5558, 0.804, 0.524], ["O", 0.8399, 0.8617, 0.9771], ["O", 0.3943, 0.5564, 0.8098], ["Ga", 0.4762, 0.1764, 0.8535], ["O", 0.3174, 0.5273, 0.6221], ["O", 0.2457, 0.0794, 0.9579], ["Ga", 0.6876, 0.2625, 0.4975], ["O", 0.7357, 0.7146, 0.6313], ["O", 0.5353, 0.372, 0.7601], ["Ga", 0.9097, 0.4475, 0.7205], ["O", 0.7658, 0.3025, 0.8363], ["O", 0.2592, 0.5065, 0.5178], ["O", 0.7797, 0.1596, 0.6971], ["O", 0.7625, 0.836, 0.6992], ["Ga", 0.8795, 0.3985, 0.8095], ["O", 0.8801, 0.3293, 0.7564], ["O", 0.1202, 0.6149, 0.4469], ["O", 0.3378, 0.1812, 0.7716], ["O", 0.5688, 0.647, 0.7497], ["O", 0.8847, 0.2143, 0.6119], ["Ga", 0.2586, 0.3467, 0.5392], ["O", 0.5303, 0.8526, 0.7885]]}, "definitions": "The barrier for holes is the channel's valence edge less the insulator's, and that for electrons is the insulator's conduction edge less the channel's. By our own rule, the glass's valence edge passes over one filled level for every 20 anions, which in oxides usually puts it 0.2 to 0.7 eV under the highest, and with nitrogen can put it further. Its conduction edge passes over up to as many empty levels that are spread over fewer than ten atoms.", "run_times": ["r²SCAN and HSE06 on the channel's crystal in our DFT code (8 atoms): 44 s on 16 vCPUs (Intel Xeon).", "melt, quench and vibrations of the glass with PET-MAD, 6 runs (121 atoms): 2,472 to 2,570 s each on 4 vCPUs (AMD EPYC).", "r²SCAN relaxation of the glass in our DFT code, 6 runs (121 atoms): 271 to 536 s each on 16 vCPUs (AMD EPYC, Intel Xeon).", "levels of the glass in our DFT code, once with HSE06 and twice with dielectric-dependent PBE0, 6 runs (121 atoms): 306 to 722 s each on 16 vCPUs (AMD EPYC).", "melt and quench of the insulator on the channel with PET-MAD, 10 runs (247 atoms): 637 to 1,507 s each on 16 vCPUs (AMD EPYC).", "r²SCAN relaxation of the stack in our DFT code, 10 runs (247 atoms): 247 to 859 s each on 16 vCPUs (AMD EPYC, Intel Xeon)."]}